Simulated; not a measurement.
{"formula": "K3Hg2Cl7", "space_group": "I4/mmm", "property": "orbital make-up of the electronic states", "method": {"name": "r²SCAN+rVV10, with Löwdin's projections of the states", "program": "our DFT code", "known_error": "In our tests on 61 crystals, our DFT code and VASP agreed within 0.05 eV on a centre and 1 point on a share nine times in ten, but another choice of orbitals often changes a share by 10 to 60% of itself, and typically moves a centre by 0.1 eV, or by 0.3 for an early metal's d and 0.7 for a metal's p."}, "notes": ["Our DFT code projects the states on free atoms' orbitals, made orthogonal by Löwdin's method, and our own script averages over energy, so counts and shares are approximate.", "A shell's centre is the mean energy of the middle 80% of its filled states, over all its element's atoms, and its marks are the means around their 10% and 90% points. Its count includes its share of the bonds, so a formally empty shell has one too.", "Energies are from the valence-band top, and states are counted down to −17 eV. A shell may have gaps between its marks, so its centre is a mean and needn't be a level. Weight in a distant band can pull a mark far out, and the centre too.", "The shares of the highest filled and the lowest empty state are means over any states that are degenerate with them. Those within 0.3 eV can differ, since a flatter band nearby can outweigh that state.", "These states are calculated without spin–orbit coupling, which would split Hg 5d."], "caution": "Some of these results are doubtful; see the notes after them.", "values": {"filled_shells": {"K 3p": {"electrons_per_atom": 6.0, "centre_eV": -12.51, "lower_mark_eV": -12.6, "upper_mark_eV": -12.4}, "Hg 5d": {"electrons_per_atom": 10.0, "centre_eV": -5.72, "lower_mark_eV": -6.4, "upper_mark_eV": -3.7}, "Cl 3p": {"electrons_per_atom": 5.7, "centre_eV": -1.91, "lower_mark_eV": -4.3, "upper_mark_eV": -1.0}}, "shares_within_0.3_eV_of_the_valence_band_top_percent": {"Cl 3p": 79, "Hg 5d": 19, "the rest": 1}, "shares_within_0.3_eV_of_the_conduction_band_bottom_percent": {"Cl 3p": 24, "Hg 5d": 1, "the rest": 75}, "shares_of_the_highest_filled_state_percent": {"Cl 3p": 80, "Hg 5d": 19, "the rest": 1}, "shares_of_the_lowest_empty_state_percent": {"Cl 3p": 22, "Hg 5d": 1, "the rest": 77}}, "structure": {"cell": {"a": 5.266, "c": 25.383}, "sites": [["K", "2a", 0, 0, 0], ["K", "4e", 0, 0, 0.1755], ["Hg", "4e", 0, 0, 0.3957], ["Cl", "2b", 0, 0, 0.5], ["Cl", "4e", 0, 0, 0.2955], ["Cl", "8g", 0, 0.5, 0.0963]], "relaxed_in": "r²SCAN+rVV10", "starting_structure": "a calculated one from the Alexandria database"}, "ground_state": {"method": "r²SCAN+rVV10", "program": "our DFT code", "energy_above_hull_meV_per_atom": 62, "magnetic_order": "none"}, "notes_on_the_results": {"notes": ["The highest energy at which K 3p holds most of the states is −12.37 eV, and the next band begins 5.75 eV above that.", "The rest of the states lies in shells that aren't named, such as most elements' outer s, or in no orbital, as between the atoms. At the conduction-band bottom it is so large that the named shells are a poor description. Most metals' empty p shells aren't projected on, so their neighbours' counts and shares take in part of that weight.", "The remaining notes are on the crystal's structure and ground state.", "At its size, the gap in r²SCAN+rVV10 is typically 20 to 40% too narrow, by our tests, and can be under half the real one."]}, "run_times": {"this_property": ["Our DFT code, r²SCAN+rVV10 single point with density of states (12 atoms, 5×5×5 k-mesh, 11×11×11 k-mesh for the density of states): 29 s on 16 vCPUs (Intel Xeon)."]}}